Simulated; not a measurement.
{"formula": "ZrPdPtZn", "space_group": "F-43m", "property": "plasma frequency and Fermi velocity", "method": {"name": "r²SCAN", "program": "The DFT code and BoltzTraP2 26.3.1", "known_error": "In our tests on 28 metals, its plasma frequencies missed the measured ones by 13% in the median and were mostly too high, most of all in the magnets Fe and FeSn, at 1.7 and 2.6 times the measured."}, "notes": ["BoltzTraP2 interpolated the bands from 120 irreducible k-points. The sums over the Fermi surface are at 300 K, without spin–orbit coupling. The plasma frequency is Drude's, unscreened. All electrons are taken to have one mean free path λ, which isn't calculated. Correlations that make electrons heavier are left out."], "structure": {"cell": {"a": 6.401}, "sites": [["Zr", "4a", 0, 0, 0], ["Pd", "4c", 0.25, 0.25, 0.25], ["Pt", "4d", 0.75, 0.75, 0.75], ["Zn", "4b", 0.5, 0.5, 0.5]], "relaxed_in": "r²SCAN", "starting_structure": "a calculated one from the Alexandria database"}, "values": {"plasma_frequency_eV": 5.19, "rms_fermi_velocity_1e5_m_per_s": 5.57, "resistivity_times_mean_free_path_1e-16_ohm_m2": 10.6}, "ground_state": {"method": "r²SCAN", "program": "dft", "energy_above_hull_meV_per_atom": 83, "magnetic_order": "none"}, "notes_on_the_results": {"notes": ["On their own k-mesh, these sums have 0.54 states per eV and atom at the Fermi level."]}, "run_times": {"this_property": ["r²SCAN single point with band energies, 3 runs (4 atoms, 9×9×9 k-mesh): from 9 s (bands at 120 k-points) to 27 s (bands at 320 k-points) on 4 vCPUs (Intel Xeon), summing to 49 s.", "BoltzTraP2, band interpolation and Boltzmann transport, 2 runs (4 atoms, 4 bands): 6 s (120 irreducible k-points) and 7 s (47 irreducible k-points) on 4 vCPUs (AMD EPYC).", "Together these used 4.1 vCPU-minutes."]}}